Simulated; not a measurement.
{"formula": "KNaSeO4", "space_group": "I-4", "property": "orbital make-up of the electronic states", "method": {"name": "r²SCAN, with Löwdin's projections of the states", "program": "our DFT code", "known_error": "In our tests on 61 crystals, our DFT code and VASP agreed within 0.05 eV on a centre and 1 point on a share nine times in ten, but another choice of orbitals often changes a share by 10 to 60% of itself, and typically moves a centre by 0.1 eV, or by 0.3 for an early metal's d and 0.7 for a metal's p."}, "notes": ["Our DFT code projects the states on free atoms' orbitals, made orthogonal by Löwdin's method, and our own script averages over energy, so counts and shares are approximate.", "A shell's centre is the mean energy of the middle 80% of its filled states, over all its element's atoms, and its marks are the means around their 10% and 90% points. Its count includes its share of the bonds, so a formally empty shell has one too.", "What a shell has below the lowest energy that is counted, as in the 2s bands of N, O and F, is left out, so its count can be short.", "Energies are from the valence-band top, and states are counted down to −12 eV, or −17 for K 3p. A shell may have gaps between its marks, so its centre is a mean and needn't be a level. Weight in a distant band can pull a mark far out, and the centre too.", "The shares of the highest filled and the lowest empty state are means over any states that are degenerate with them. Those within 0.3 eV can differ, since a flatter band nearby can outweigh that state.", "These states are calculated without spin–orbit coupling, which would split Se 4p.", "The remaining notes are on the crystal's structure and ground state.", "The gap in r²SCAN is typically 20 to 30% too narrow, by our tests."], "caution": "Some of these results are doubtful; see the notes after them.", "structure": {"cell": {"a": 5.917, "c": 8.155}, "sites": [["K", "2a", 0, 0, 0], ["Na", "2b", 0, 0, 0.5], ["Se", "2c", 0, 0.5, 0.25], ["O", "8g", 0.1288, 0.3098, 0.3641]], "relaxed_in": "r²SCAN", "starting_structure": "a calculated one from the Alexandria database"}, "values": {"filled_shells": {"K 3p": {"electrons_per_atom": 6.0, "centre_eV": -10.92, "lower_mark_eV": -11.0, "upper_mark_eV": -10.9}, "Se 4p": {"electrons_per_atom": 1.4, "centre_eV": -4.64, "lower_mark_eV": -4.8, "upper_mark_eV": -3.8}, "O 2p": {"electrons_per_atom": 5.0, "centre_eV": -1.53, "lower_mark_eV": -5.0, "upper_mark_eV": 0.0}}, "shares_within_0.3_eV_of_the_valence_band_top_percent": {"O 2p": 99, "the rest": 1}, "shares_within_0.3_eV_of_the_conduction_band_bottom_percent": {"O 2p": 19, "the rest": 81}, "shares_of_the_highest_filled_state_percent": {"O 2p": 99, "the rest": 1}, "shares_of_the_lowest_empty_state_percent": {"O 2p": 16, "the rest": 84}}, "ground_state": {"method": "r²SCAN", "program": "our DFT code", "energy_above_hull_meV_per_atom": 58, "magnetic_order": "none"}, "notes_on_the_results": {"notes": ["The highest energy at which K 3p holds most of the states is −10.88 eV, and the next band begins 2.05 eV above that.", "The rest of the states lies in shells that aren't named, such as most elements' outer s, or in no orbital, as between the atoms. At the conduction-band bottom it is so large that the named shells are a poor description. Most metals' empty p shells aren't projected on, so their neighbours' counts and shares take in part of that weight."]}, "run_times": {"this_property": ["Our DFT code, r²SCAN single point with density of states (7 atoms, 6×6×6 k-mesh, 13×13×13 k-mesh for the density of states): 23 s on 16 vCPUs (Intel Xeon)."]}}